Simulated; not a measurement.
{"formula": "Y3CuAg2", "space_group": "P4/mmm", "property": "electric field gradients and quadrupole couplings", "method": {"name": "r²SCAN", "program": "dft", "known_error": "In our tests on 74 crystals, 83 quadrupole couplings of various elements lay typically 10% from the measured ones, and within 25% four times in five, though small ones can be far off."}, "notes": ["The gradients are for atoms at rest. Vzz is the tensor's principal value of largest size. A coupling is the size of eQVzz/h, for the isotope's tabulated quadrupole moment Q (Stone, IAEA, INDC(NDS)-0833, 2021). A site's number counts its element's sites in the structure's order."], "caution": "Some of these results are doubtful; see the notes after them.", "structure": {"cell": {"a": 3.553, "c": 10.836}, "sites": [["Y", "1a", 0, 0, 0], ["Y", "2g", 0, 0, 0.3442], ["Cu", "1d", 0.5, 0.5, 0.5], ["Ag", "2h", 0.5, 0.5, 0.1713]], "relaxed_in": "r²SCAN", "starting_structure": "a calculated one from the Alexandria database"}, "values": {"sites": {"Y1": {"Vzz_1e21_V_per_m2": -1.11, "asymmetry": 0.0}, "Y2": {"Vzz_1e21_V_per_m2": 0.52, "asymmetry": 0.0}, "Cu": {"Vzz_1e21_V_per_m2": 0.55, "asymmetry": 0.0, "Vzz_axis": "along c", "isotope": "63Cu", "quadrupole_coupling_size_MHz": 2.91, "highest_NQR_line_MHz": 1.46}, "Ag": {"Vzz_1e21_V_per_m2": -0.52, "asymmetry": 0.0}}}, "ground_state": {"method": "r²SCAN", "program": "dft", "energy_above_hull_meV_per_atom": 10, "magnetic_order": "none"}, "notes_on_the_results": {"notes": ["At Cu, a coarser mesh of k-points changes the gradient by 23%.", "By Löwdin's projections, Cu's d orbitals hold 9.70 electrons, and dxy + dx²−y² − (dxz + dyz)/2 − dz² is −0.01, with z along the axis of Vzz. These counts move charge from anions to cations, so they compare only between sites with like neighbours, and to about 0.03 electron. A positive imbalance makes Vzz more positive, but uneven p orbitals, which aren't counted, often outweigh it.", "At Y1, Y2 and Ag, a coarser mesh of k-points may change the gradient by up to a quarter, or by 0.04 × 10²¹ V/m² where it is small."]}, "run_times": {"this_property": ["r²SCAN single point with electric field gradients (6 atoms, 2,890 k-points): 14 s on 16 vCPUs (AMD EPYC).", "r²SCAN single point with electric field gradients (6 atoms, 1,296 k-points): 20 s on 4 vCPUs (AMD EPYC).", "r²SCAN single point (6 atoms, 600 k-points): 16 s on 4 vCPUs (AMD EPYC).", "Together these used 6.1 vCPU-minutes."]}}